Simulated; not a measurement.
{"series": "interstitial Zn in a stack of amorphous Al₂O₃ on amorphous InGaZn₄O₇, by its depth at interface 1, amorphous InGaZn₄O₇ under amorphous Al₂O₃", "what_changes": "its depth, and with it the local bonds and strain, and the potential of any built-in field, which in a glass is an accident of this small cell", "about": "These values are gathered from the members' own records, and the series may have further members that aren't given here. A pair of members is compared in the methods that have both. The methods disagree on it if two put it in opposite orders, each by more than any stated margin, and it's otherwise too close to tell if one is within that margin. Signs are counted likewise. A percentage is null where the mean size is within the margin. Agreement between methods doesn't show that they're right.", "quantities": [{"quantity": "the formation energy of charge +2, in eV, with atoms exchanged with their elements and the Fermi level at the valence edge of amorphous InGaZn₄O₇", "methods_and_checks": ["Plane-wave PAW DFT, with waves that fade out about a cutoff of 510 eV and end at 561, the one k-point (¼, ¼, ¼) and 0.01 eV of Gaussian smearing. The meta-GGA r²SCAN and the screened hybrid HSE06 each relaxed all the atoms, at a fixed lattice. Each cell is a periodic stack of 200 to 350 atoms or so, and a charge's images are corrected for in a model of layered dielectrics. Each charge has the lowest form that a search found near that site with the charge kept at the defect. Where a level lies outside the stack's gap, one of its charges is only metastable, and may lie several eV over a form that gives its carrier to the bands. A layer's band edges are calculated apart, in the same functional on a k-mesh, and lined up by the potential at its inner atoms. They are the bulk material's, and lack a thin layer's confinement, though a monolayer's are those of the lone sheet. A crystal's have r²SCAN's shift from spin–orbit coupling, which nothing else has, and a glass's lie in the tails of its bands. Against 10 measured levels of dangling bonds at Si and SiC under SiO₂, HSE06 was 0.58 eV off on average (28% of the gap). That failed our check, as it did no better between like cases than predicting no change. On Si its +1/0 levels were on average 0.31 eV too low (28%), and its 0/−1 levels 0.13 eV too high (12%). On SiC those of a C adatom over a second-layer C, which may not be the measured centre, were 2.01 eV too high (62%). Against 46 measured levels of main-group defects in bulk crystals, placed in the middle of such stacks' channels, HSE06 gave a value for 43, and was 0.13 eV off on average (7% of the gap). That missed our marks, but beat predicting no change between like cases. Against 24 measured levels of transition metals placed likewise, HSE06 was 0.18 eV off on average (13% of the gap). That passed our check. Against 9 measured levels in insulators, which are less surely assigned, HSE06 gave a value for 7, and was 0.54 eV off on average (8% of the insulator's calculated gap), mostly too low. That missed our marks, but beat predicting no change between like cases. Against 36 measured valence offsets at insulators, HSE06 was 0.73 eV off on average (36% of their size), mostly too low. That missed our marks, but beat predicting no change between like cases. HSE06's isotropic hyperfine couplings were a median of 22% from 9 measured ones. That missed our marks, but beat predicting no change between like cases."], "members": [{"member": "6.9 Å into the amorphous InGaZn₄O₇ from interface 2, amorphous InGaZn₄O₇ over amorphous Al₂O₃ (started beside O90)", "note": "In HSE06 these atoms have left their sites in the clean stack, by up to 2.0 Å: in charge +2, O88. The energies and levels of such a charge include that rearrangement. In HSE06's charge +2 the added atom has pushed one of the stack's own over 2 Å away. The place given is the added atom's, and the trap may lie several Å from it. A cell of twice the area moves HSE06's energy of charge +2 by +0.35 eV, so the values aren't converged to better than that.", "HSE06": -5.59, "HISS": -6.98, "r²SCAN": -3.81}, {"member": "1.9 Å into the amorphous InGaZn₄O₇ from interface 1, amorphous InGaZn₄O₇ under amorphous Al₂O₃ (started beside O255)", "note": "In HSE06 these atoms have left their sites in the clean stack, by up to 2.0 Å: in charge +2, Zn61. The energies and levels of such a charge include that rearrangement. In HSE06's charge +2 the added atom has displaced one of the stack's own, which leaves Zn61 as the interstitial. ", "HSE06": -4.53, "HISS": -5.65, "r²SCAN": -2.95}, {"member": "1.9 Å into the amorphous InGaZn₄O₇ from interface 1, amorphous InGaZn₄O₇ under amorphous Al₂O₃ (started beside O123)", "note": "In HSE06 these atoms have left their sites in the clean stack, by up to 2.0 Å: in charge +2, Zn61. The energies and levels of such a charge include that rearrangement. In HSE06's charge +2 the added atom has displaced one of the stack's own, which leaves Zn61 as the interstitial. ", "HSE06": -4.53, "HISS": -5.65, "r²SCAN": -2.95}, {"member": "0.7 Å into the amorphous Al₂O₃ from interface 1, amorphous InGaZn₄O₇ under amorphous Al₂O₃ (started beside O215)", "note": "In HSE06 these atoms have left their sites in the clean stack, by up to 1.9 Å: in charge +2, Ga4. The energies and levels of such a charge include that rearrangement. A cell of twice the area moves HSE06's energy of charge +2 by +0.17 eV, so the values aren't converged to better than that.", "HSE06": -5.23, "HISS": -6.55, "r²SCAN": -3.51}, {"member": "4.0 Å into the amorphous Al₂O₃ from interface 1, amorphous InGaZn₄O₇ under amorphous Al₂O₃ (started beside O101)", "note": "A cell of twice the area moves HSE06's energy of charge +2 by +0.30 eV, so the values aren't converged to better than that.", "HSE06": -4.97, "HISS": -6.34, "r²SCAN": -3.21}, {"member": "5.5 Å into the amorphous Al₂O₃ from interface 1, amorphous InGaZn₄O₇ under amorphous Al₂O₃ (started beside O250)", "note": "In HSE06 these atoms have left their sites in the clean stack, by up to 2.4 Å: in charge +2, Al160. The energies and levels of such a charge include that rearrangement. In HSE06's charge +2 the added atom has pushed one of the stack's own over 2 Å away. The place given is the added atom's, and the trap may lie several Å from it. In HSE06's charge +2 the atoms that have moved or rebonded reach nearly or right across the cell, so that form may need its own periodic images. ", "HSE06": -4.89, "HISS": -6.1, "r²SCAN": -3.21}], "agreement": {"margin": 0.05, "all methods": {"on_each_member's_sign": {"agree": 6, "disagree": 0}, "on_each_pair's_order": {"agree": 13, "disagree": 0, "too_close_to_tell": 2}}, "HISS against HSE06": {"on_each_member's_sign": {"agree": 6, "disagree": 0}, "on_each_pair's_order": {"agree": 14, "disagree": 0, "too_close_to_tell": 1}, "mean_difference": -1.26, "mean_absolute_difference_as_percent_of_the_mean_size": 25.3, "mean_absolute_difference_in_changes_between_members_as_percent_of_their_mean_size": 29.5}, "r²SCAN against HSE06": {"on_each_member's_sign": {"agree": 6, "disagree": 0}, "on_each_pair's_order": {"agree": 13, "disagree": 0, "too_close_to_tell": 2}, "mean_difference": 1.68, "mean_absolute_difference_as_percent_of_the_mean_size": 34.0, "mean_absolute_difference_in_changes_between_members_as_percent_of_their_mean_size": 21.1}}}]}